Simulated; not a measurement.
{"title": "Diffusion of C through Ti₂AlN, as an interstitial", "series": ["C in conducting nitrides, between the sites", "Light impurities in Ti₂AlN, between the sites"], "method": "Plane-wave PAW DFT in VASP 6.6.1, in a neutral periodic cell of the ideal crystal, of fixed size, with no spin–orbit coupling. The supercells have no spin, though PBEsol tested the guest's main structures for a moment. The learned potentials PET-OMat-S 1.0 and PET-MAD-S 1.6 proposed structures and shaped the optimiser's steps, and give none of the values. r²SCAN relaxed them with quicker settings: a coarse 2×2×2 k-mesh, a smearing of 0.2 eV, a cutoff of 400 eV, and softer PAW datasets, some with fewer semicore shells. Those also gave the guest's force constants, by central differences with the host held still. Its final energies are single points at 500 eV, with the recommended or harder datasets, on a 5×5×4 mesh in the coarse mesh's density (Harris's energy), extrapolated from a smearing of 0.1 eV to none. For those each structure was given any symmetry that it had within 0.1 Å, and stretched to those datasets' lattice, which was relaxed at 800 eV. r²SCAN+rVV10, PBEsol and RPBE gave single points at those structures on the coarse mesh, stretched to each one's own lattice (for r²SCAN+rVV10 only to first order, by the pressure), and take r²SCAN's correction for the mesh and its force constants. Each relaxed its own gases and elements.", "search": "Between them the potentials found 35 forms and tried 142 paths. r²SCAN's runs on those that could matter numbered 54 for single points, 2 for relaxations and 4 for searches for saddles. Each new saddle that converged was followed down to its ends. Twenty random cases were searched again, harder and from another seed but with the same potentials. They gave no path that was over 0.02 eV (1%) lower. The guest may push out a host atom that stays near, but the crystal has no other defect. In a real film, grain boundaries are often much faster than the lattice.", "definitions": "A migration barrier is the highest saddle of the lowest path found on which the guest can travel without end in those directions, over its lowest form. Directions are on the conventional cell's three axes. The diffusivity is a lone interstitial's, from harmonic transition-state theory for each hop found, summed over the crystal's network of them. It counts only the guest's own vibrations, and leaves out the host's, tunnelling, recrossing, expansion, melting and changes of phase. The theory fails where a barrier is under a few kT, and an error of 0.1 eV is 0.75 decades at 400 °C. The activation energy and D₀ are those of the tangent to ln D against 1/kT. The permeability is the interstitials' steady flux times a film's thickness, with 1 bar of each named gas on one side and no guest on the other. It assumes a dilute solution, surfaces in equilibrium with the gases, and that no compound of the guest forms, so under a reactive gas it's only a coefficient, to be scaled down to the guest's real activity. A relaxation volume is the defect's swelling of the crystal at a fixed shape: the rise in the cell's pressure times its volume, over the bulk modulus for an even scaling of the perfect crystal. A free crystal's can differ much where the crystal is anisotropic or its atoms shift under pressure, and a small one even in sign. The strain energy is roughly what the even swelling would release, and hasn't been taken off.", "known_errors": "The main method was set against measurements of B, C, N or O in compounds: 1 of its activation energies was off by 8% (0.17 eV too high). That had too few cases for a verdict. Any other quantity here is unchecked. In tests, a still finer mesh moved barriers by up to 0.04 eV (3%) in eight cases, harder datasets at 600 eV by up to 0.01 eV (1%) in six, and a self-consistent density by as much in five. The fine mesh's own correction can be 0.2 eV (about 10%), so the path that the coarse one chose may not be quite the lowest. The cell's size wasn't tested. Relaxation volumes come from the coarse mesh, and were up to 12% off for five interstitials, and probably about 20% for copper's vacancy, though one doubtful test gave 50%. A hop that seemed to lie well under the highest had only one single point, which can miss its top.", "doubts": ["Some of these results are doubtful; see the notes after them."], "host": {"name": "Ti₂AlN", "structure": "layered MAX phase", "space_group": "P6_3/mmc (194)", "r²SCAN lattice constants, Å": [2.98, 2.98, 13.623], "r²SCAN bulk modulus, under a uniform stretch with no relaxation, GPa": 186, "supercell": "128 sites, about 12 Å or more from their images", "formation energy, eV per atom": {"r²SCAN": -1.29, "r²SCAN+rVV10": -1.32, "PBEsol": -1.29, "RPBE": -1.06}, "r²SCAN mean Bader charges, e": {"Ti": 1.35, "Al": -0.84, "N": -1.85}}, "traps": "In r²SCAN, the N vacancy binds this guest by 3.62 eV. Such traps lower the effective diffusivity, but not the steady permeation by interstitials.", "values": {"migration barrier within the (0 0 1) plane, eV": {"static": {"r²SCAN": 1.87, "r²SCAN+rVV10": 1.84, "PBEsol": 1.8, "RPBE": 1.85}, "with zero-point energies": {"r²SCAN": 1.82, "r²SCAN+rVV10": 1.78, "PBEsol": 1.74, "RPBE": 1.8}}, "migration barrier in all three dimensions, eV": {"note": "In r²SCAN+rVV10 this barrier is an estimate, as the highest hop there has no final energy. That hop keeps its height, with the quicker settings, relative to the nearest saddle in energy that has one.", "static": {"r²SCAN": 4.7, "r²SCAN+rVV10": 4.75, "PBEsol": 4.42, "RPBE": 4.32}, "with zero-point energies": {"r²SCAN": 4.67, "r²SCAN+rVV10": 4.72, "PBEsol": 4.39, "RPBE": 4.29}}, "agreement": "r²SCAN, r²SCAN+rVV10, PBEsol and RPBE put the lowest static barrier from 1.80 to 1.87 eV, a spread of 4% of r²SCAN's value.", "diffusivity in the fastest direction": {"direction, in r²SCAN at 400 °C": "within the (0 0 1) plane", "log₁₀ D, with D in m²/s": {"100 °C": {"r²SCAN": -31.6, "r²SCAN+rVV10": -31.2, "PBEsol": -30.7, "RPBE": -31.4}, "400 °C": {"r²SCAN": -20.5, "r²SCAN+rVV10": -20.2, "PBEsol": -20.0, "RPBE": -20.4}, "800 °C": {"r²SCAN": -15.3, "r²SCAN+rVV10": -15.1, "PBEsol": -15.0, "RPBE": -15.2}}, "activation energy at 400 °C, eV": {"r²SCAN": 1.86, "r²SCAN+rVV10": 1.82, "PBEsol": 1.79, "RPBE": 1.84}, "log₁₀ D₀ at 400 °C, with D₀ in m²/s": {"r²SCAN": -6.6, "r²SCAN+rVV10": -6.6, "PBEsol": -6.6, "RPBE": -6.6}}, "diffusivity in the slowest direction": {"direction, in r²SCAN at 400 °C": "along [0 0 1]", "log₁₀ D, with D in m²/s": {"100 °C": {"r²SCAN": -69.4, "r²SCAN+rVV10": -69.9, "PBEsol": -65.3, "RPBE": -64.0}, "400 °C": {"r²SCAN": -41.2, "r²SCAN+rVV10": -41.4, "PBEsol": -38.8, "RPBE": -38.0}, "800 °C": {"r²SCAN": -28.1, "r²SCAN+rVV10": -28.3, "PBEsol": -26.5, "RPBE": -26.0}}, "activation energy at 400 °C, eV": {"r²SCAN": 4.69, "r²SCAN+rVV10": 4.73, "PBEsol": 4.4, "RPBE": 4.31}, "log₁₀ D₀ at 400 °C, with D₀ in m²/s": {"r²SCAN": -6.0, "r²SCAN+rVV10": -6.1, "PBEsol": -5.8, "RPBE": -5.7}}, "log₁₀ of the permeability in the fastest direction, in atoms m⁻¹ s⁻¹": {"under CH₄ and H₂": {"100 °C": {"r²SCAN": -15.1, "r²SCAN+rVV10": -13.3, "PBEsol": -17.5, "RPBE": -17.7}, "400 °C": {"r²SCAN": 3.9, "r²SCAN+rVV10": 4.9, "PBEsol": 2.6, "RPBE": 2.4}, "800 °C": {"r²SCAN": 13.0, "r²SCAN+rVV10": 13.6, "PBEsol": 12.1, "RPBE": 12.1}}}}, "the lowest form, in r²SCAN": {"form": "The guest is on a site of N, 0.04 Å from its centre. An atom of N (3.8 Å from the guest) lies off the sites, or shares one.", "guest's nearest atoms' distances, Å": {"Ti": [2.08, 2.08, 2.09, 2.09, 2.11, 2.17]}, "guest's Bader charge, e": -2.02, "guest's Bader volume, Å³": 12.6, "quanta of the guest's vibrations, meV": [68, 81, 84], "relaxation volume, Å³": 5.2, "strain energy of the fixed cell, eV": 0.01, "atoms around the guest (x y z from it, Å)": "Ti 0.01 1.76 -1.12; Ti 1.53 -0.87 -1.12; Ti -1.50 0.85 1.17; Ti -0.01 -1.73 1.17; Ti 1.50 0.87 1.21; Ti -1.50 -0.87 -1.31; N -1.49 -2.59 0.01; N -2.99 0.00 0.01; N -1.49 2.59 0.04; N 1.50 -2.59 0.04; N 1.50 2.59 0.05; N 2.99 0.00 0.05"}, "the highest saddle for travel within the (0 0 1) plane, in r²SCAN": {"on a hop in which": "the guest moves 1.93 Å", "form": "The guest lies 1.5 Å from the nearest site, which is one of Al.", "guest's nearest atoms' distances, Å": {"Al": [1.93, 1.93, 2.51], "Ti": [2.24, 2.24]}, "guest's Bader charge, e": -2.41, "guest's Bader volume, Å³": 17.1, "quanta of the guest's vibrations across the path, meV": [30, 96], "relaxation volume, Å³": 0.7, "strain energy of the fixed cell, eV": 0.0, "atoms around the guest (x y z from it, Å)": "Al -1.07 -1.61 0.00; Al 0.86 1.73 0.00; Ti -0.82 0.47 2.03; Ti -0.82 0.47 -2.03; Al 2.17 -1.26 0.00; Al -2.55 1.47 0.00; Ti 0.61 -2.09 2.19; Ti 2.12 0.52 2.19; Ti 0.61 -2.09 -2.19; Ti 2.12 0.52 -2.19; N 0.61 -0.35 3.34; N 0.61 -0.35 -3.34"}, "path": {"about": "These hops can be repeated without end, with any steps between forms that differ by under 0.35 Å, which are taken to have no barrier and aren't listed. Energies here are r²SCAN's with the quicker settings, which can be 0.1 eV or more off, over form A, which is the lowest. A form with no energy wasn't fully relaxed in DFT, and its shape may be a learned potential's. A is in none of these hops, so the barrier includes their forms' height over it, and reaching them from A may cost more.", "forms": {"A": {"energy, eV": 0.0, "form": "The guest is on a site of N, 0.04 Å from its centre. An atom of N (3.8 Å from the guest) lies off the sites, or shares one.", "guest's nearest atoms' distances, Å": {"Ti": [2.08, 2.08, 2.09, 2.09, 2.11, 2.17]}}, "B": {"energy, eV": 0.62, "form": "The guest lies 1.72 Å from the nearest site, which is one of Al.", "guest's nearest atoms' distances, Å": {"Al": [1.98, 1.98, 1.98], "Ti": [2.04, 2.04]}}, "C": {"energy, eV": null, "form": "The guest lies 1.92 Å from the nearest site, which is one of Al.", "guest's nearest atoms' distances, Å": {"Al": [2.03, 2.03, 2.03], "Ti": [2.16, 2.16, 2.16]}}}, "hops": [{"from": "B", "to": "C", "in which": "the guest moves 1.93 Å", "top, eV": 1.82}, {"from": "C", "to": "B", "in which": "the guest moves 1.93 Å", "top, eV": 1.82}]}, "notes_on_the_results": {"doubts": ["In the lowest interstitial at least one of the host's atoms has left its own site, which may take a high barrier. The values assume that such an atom stays near, though it may go off altogether and leave the guest with a vacancy. By the quicker settings, the guest in the undisturbed crystal lies about 0.6 eV higher, and would have a higher solution energy, a stronger binding to vacancies and perhaps a lower barrier, by up to that much.", "The hop that limits travel in all three dimensions has no final energy, so that barrier is rougher.", "A hop for a further direction lies only a little under the highest by a single point, and its saddle wasn't converged, so that barrier might be higher."]}, "run_times": ["a perfect crystal, relaxed in r²SCAN in VASP, 5 runs (1 to 8 atoms): 50 to 645 s each on 32 vCPUs (AMD EPYC).", "a perfect crystal, relaxed in PBEsol in VASP, 4 runs (1 to 8 atoms): 27 to 368 s each on 32 vCPUs (AMD EPYC, Intel Xeon).", "a perfect crystal, relaxed in RPBE in VASP, 4 runs (1 to 8 atoms): 27 to 439 s each on 32 vCPUs (AMD EPYC, Intel Xeon).", "a perfect crystal, relaxed in r²SCAN+rVV10 in VASP, 4 runs (1 to 8 atoms): 52 to 522 s each on 32 vCPUs (AMD EPYC).", "a reference gas, relaxed in r²SCAN in VASP, with its vibrations, 3 runs (2 to 5 atoms): 197 to 443 s each on 16 vCPUs (AMD EPYC).", "a reference gas, relaxed in PBEsol in VASP, with its vibrations, 3 runs (2 to 5 atoms): 131 to 223 s each on 16 vCPUs (AMD EPYC).", "a reference gas, relaxed in RPBE in VASP, with its vibrations, 3 runs (2 to 5 atoms): 90 to 269 s each on 16 vCPUs (AMD EPYC, Intel Xeon).", "a reference gas, relaxed in r²SCAN+rVV10 in VASP, with its vibrations, 3 runs (2 to 5 atoms): 550 to 2,214 s each on 16 vCPUs (AMD EPYC).", "single points in r²SCAN and r²SCAN+rVV10 in VASP, with Bader charges by critic2, and r²SCAN's levels on the fine mesh, 6 runs (128 to 129 atoms): 1,913 to 5,821 s each on 32 vCPUs (AMD EPYC, Intel Xeon).", "a PBEsol single point in VASP, on the coarse mesh, 6 runs (128 to 129 atoms): 858 to 1,192 s each on 16 vCPUs (AMD EPYC, Intel Xeon).", "a RPBE single point in VASP, on the coarse mesh, 6 runs (128 to 129 atoms): 963 to 1,531 s each on 16 vCPUs (AMD EPYC, Intel Xeon).", "a search for forms and paths with the learned potential PET-OMat-S 1.0, which only proposes structures (129 atoms): 2,209 s on 8 vCPUs (AMD EPYC).", "a search for forms and paths with the learned potential PET-MAD-S 1.6, which only proposes structures (129 atoms): 1,672 s on 8 vCPUs (AMD EPYC).", "the choice of the next runs, with any further paths from the learned potential PET-OMat-S 1.0, 11 runs: 3 to 154 s each on 4 vCPUs (AMD EPYC, Intel Xeon).", "a r²SCAN single point in VASP, to screen a proposed structure, 54 runs (129 atoms): 641 to 1,902 s each on 16 vCPUs (AMD EPYC, Intel Xeon).", "a r²SCAN relaxation in VASP, with the guest's force constants, 2 runs (129 atoms): 2,391 to 3,172 s each on 32 vCPUs (AMD EPYC).", "a r²SCAN search for a saddle in VASP, with the guest's force constants and a descent to its ends, 4 runs (129 atoms): 4,764 to 8,620 s each on 32 vCPUs (AMD EPYC, Intel Xeon).", "PBEsol single points in VASP, with and without spin, 2 runs (129 atoms): 1,523 to 2,371 s each on 16 vCPUs (AMD EPYC, Intel Xeon)."]}